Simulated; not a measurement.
{"formula": "InAlCrF6", "space_group": "C2", "property": "lattice thermal conductivity", "of": {"temperature_K": 300}, "method": {"name": "the phonons' Boltzmann equation with three-phonon, four-phonon and isotope scattering but none by spins, and wave-like tunnelling between branches, on forces from r²SCAN+U", "program": "The DFT code, phono3py 4.13 and FourPhonon 1.3, with our own scripts for the force constants", "known_error": "In our test of r²SCAN near 300 K on 7 crystals with such strongly damped phonons, it was typically a factor of 1.4 from the measured value, and mostly too low. None of those was a metal or a magnet, or held hydrogen."}, "notes": ["The crystal is taken as perfectly ordered, and any mixing of its elements on one kind of site, as in a solid solution, would usually lower the conductivity, and greatly if their masses differ widely.", "The conductivity is a mean over directions, for the perfect lattice as it is at 0 K, whether or not that survives to this temperature.", "The force constants were fitted to the forces in 158 randomly displaced supercells, with Born charges found by perturbation theory with PBEsol+U, on the crystal as relaxed in that, with a U of 2.8 eV on Cr.", "The forces are those of the ferromagnetic state that was calculated, at 0 K. Heat that the spins carry is left out, and so is their scattering of phonons. That scattering would lower the lattice's part, above all where the spins are disordered. In our test at 300 K, MnF₂, MnO and MnTe, and NiO and Fe₂O₃ with a U, came out at 0.7 to 1.4 times their measured conductivities, but Cr₂O₃ at 3.4 times.", "The strongest bonds set the cubic forces' share, which says little of a loosely held atom.", "The carriers' medians are weighted by the heat that each mode carries, and that of the free path needn't be the product of the other two. These medians follow whichever modes still carry the heat, so more scattering can raise them.", "The carriers' speed along a direction is only its part that way, and the figures that name no direction are of the mean.", "Branches are counted from the lowest at each wavevector.", "The phonons' mesh has 1,134 wavevectors, and a listed mode's share of the heat is that of all its equivalent wavevectors together. The modes nearest Γ also stand for the longer waves that the mesh misses, so their shares, and those of the lowest frequencies, depend on the mesh. The four-phonon rates are sampled at random, so the lifetime and share of a mode that is scattered mostly that way can be far off.", "Tunnelling between branches is in the conductivity, and is left out of the shares of the heat and of the medians.", "An element's sites are numbered in the order in which the structure lists them.", "The heat capacity and the diffusivity too are the vibrations' alone.", "Wavevectors q are in the reciprocal axes of the conventional cell. After ≡ comes the shortest equivalent one.", "The remaining notes are on the crystal's structure and ground state.", "In our tests on five chlorides and bromides, the gap in r²SCAN with a U was up to 1.5 eV too narrow. We have tested no fluoride, whose gap may be several eV too narrow.", "r²SCAN+U can choose the wrong magnetic order, or give one to a crystal that really has none."], "caution": "Some of these results are doubtful; see the notes after them.", "values": {"conductivity_W_per_m_K": 0.84, "conductivity_by_axis_W_per_m_K": {"a": 0.98, "b": 1.1, "c": 0.47}, "isotopically_pure_conductivity_W_per_m_K": 0.84, "conductivity_in_100_nm_grains_W_per_m_K": 0.8, "conductivity_by_axis_within_one_100_nm_grain_W_per_m_K": {"a": 0.95, "b": 1.0, "c": 0.45}, "frequency_below_which_heat_is_carried_in_100_nm_grains_cm-1": {"50%": 58, "90%": 392}, "percent_of_heat_by_the_lowest_three_branches_in_100_nm_grains": 48, "lattice_thermal_diffusivity_mm2_per_s": 0.39, "isochoric_heat_capacity_MJ_per_m3_K": 2.15, "heat_carriers": {"median_free_path_nm": 1.4, "median_speed_km_per_s": 1.6, "median_lifetime_ps": 1.0, "percent_of_heat_capacity_that_carries_half_the_heat": 5.2}, "heat_carriers_along_the_best_direction": {"median_speed_km_per_s": 1.4, "median_lifetime_ps": 0.68, "percent_of_heat_capacity_that_carries_half_the_heat": 2.8}, "heat_carriers_along_the_worst_direction": {"median_speed_km_per_s": 1.2, "median_lifetime_ps": 2.4, "percent_of_heat_capacity_that_carries_half_the_heat": 0.79}, "frequency_below_which_heat_is_carried_cm-1": {"50%": 51, "90%": 387}, "percent_of_heat_by_frequency_cm-1": {"0 to 100": 62, "100 to 200": 15, "200 to 300": 10, "300 to 400": 5, "400 to 500": 3, "500 to 600": 2, "over 600": 3}, "percent_of_heat_by_branch": {"1": 17, "2": 21, "3": 13, "4": 3, "5": 2, "6": 4, "7 to 27": 39}, "modes_that_carry_the_most_heat": [{"branch": 3, "at": "q = (0, 1/7, 0)", "equivalent_wavevectors": 2, "frequency_cm-1": 25, "speed_km_per_s": 4.4, "lifetime_ps": 9.2, "percent_of_heat": 2.6}, {"branch": 2, "at": "q = (0, 1/7, 0)", "equivalent_wavevectors": 2, "frequency_cm-1": 11, "speed_km_per_s": 2.0, "lifetime_ps": 35, "percent_of_heat": 2.1}, {"branch": 2, "at": "q = (1/9, 0, 0)", "equivalent_wavevectors": 2, "frequency_cm-1": 11, "speed_km_per_s": 2.0, "lifetime_ps": 17, "percent_of_heat": 1.3}, {"branch": 3, "at": "q = (1/9, 0, 0)", "equivalent_wavevectors": 2, "frequency_cm-1": 28, "speed_km_per_s": 3.9, "lifetime_ps": 4.6, "percent_of_heat": 1.3}, {"branch": 2, "at": "q = (0, 1/7, 1/9)", "equivalent_wavevectors": 4, "frequency_cm-1": 17, "speed_km_per_s": 2.0, "lifetime_ps": 11, "percent_of_heat": 1.3}, {"branch": 3, "at": "q = (0, 1/7, 1/9)", "equivalent_wavevectors": 4, "frequency_cm-1": 29, "speed_km_per_s": 3.5, "lifetime_ps": 3.4, "percent_of_heat": 1.2}, {"branch": 3, "at": "q = (1/9, 1/7, 0)", "equivalent_wavevectors": 4, "frequency_cm-1": 36, "speed_km_per_s": 3.5, "lifetime_ps": 2.9, "percent_of_heat": 1.1}, {"branch": 1, "at": "q = (0, 1/7, 1/9)", "equivalent_wavevectors": 4, "frequency_cm-1": 14, "speed_km_per_s": 2.0, "lifetime_ps": 8.4, "percent_of_heat": 1.0}], "heat_capacity_weighted_anharmonic_linewidth_percent_of_frequency": 7.0, "cubic_forces_at_classical_thermal_displacements_percent_of_harmonic": 18, "four_phonon_percent_of_heat_carrying_phonons_scattering": 24, "tunnelling_percent_of_conductivity": 36}, "structure": {"cell": {"a": 5.537, "b": 8.86, "c": 5.88, "beta": 91.19}, "sites": [["In", "2a", 0, 0, 0], ["Al", "2b", 0, 0.3226, 0.5], ["Cr", "2b", 0, 0.6607, 0.5], ["F", "4c", 0.1165, 0.4801, 0.6758], ["F", "4c", 0.1304, 0.189, 0.6928], ["F", "4c", 0.2144, 0.816, 0.6516]], "relaxed_in": "r²SCAN+U (U = 1 eV on Cr)", "starting_structure": "a calculated one from the Alexandria database"}, "ground_state": {"method": "r²SCAN+U", "program": "dft", "energy_above_hull_meV_per_atom": 105, "magnetic_order": "ferromagnetic", "kind_of_order_is_decided_in_this_method": false}, "notes_on_the_results": {"notes": ["The conductivity would be 25% higher without four-phonon scattering, and unchanged in the relaxation-time approximation.", "Our own correction for the longest sound waves, which phono3py's mesh samples poorly, gives 5% of the conductivity.", "The grains' walls are taken to scatter every phonon. The conductivity in grains includes 0.30 W/(m K) of tunnelling, which was calculated again with the walls' scattering added to the modes' widths. The values by axis within one grain include tunnelling.", "Tunnelling isn't calculated again for the mean values without four-phonon scattering and with one isotope of each element, but is held at 0.30 W/(m K).", "By the fitted force constants, the lowest optical mode at Γ is 55 cm⁻¹, with 61% of its kinetic energy on In and 25% on F; and the lowest mode of the waves that double the cell, at the zone-boundary point q = (1, 0, 0) ≡ (0, 1, 0), is 15 cm⁻¹, with 75% of its kinetic energy on F (47% on F2 and 19% on F3) and 11% on Al. Under 40 cm⁻¹ the fit can be off by tens of cm⁻¹, and can hide a weak instability. A mode can be low because its atoms are heavy, so these shares needn't show which atom is held most loosely.", "At 300 K its phonons are strongly damped. Heat then also shifts their frequencies, which is left out, and can change the value by a third or more.", "In its harmonic spectrum, by frozen waves, a mode at Γ or on the zone's boundary is too soft, beside the calculation's noise, to be sure of its frequency or that it's real.", "The remaining notes are on the crystal's structure and ground state.", "The magnetic order is undecided, since the lowest states are too close to rank with confidence.", "The gap depends on the order: in r²SCAN+U and on the same k-points, another state, with opposed spins and no net moment, has a gap that is 0.07 eV wider."]}, "run_times": {"this_property": ["Drawing of randomly displaced supercells: 1 s on 4 vCPUs (Intel Xeon).", "r²SCAN+U single point, 134 runs (spin-polarised): from 9 s (27 atoms, 12 k-points) to 32 s (45 atoms, 12 k-points) on 16 vCPUs (AMD EPYC), summing to 38 min.", "r²SCAN+U single point, 28 runs (spin-polarised): from 20 s (27 atoms, 2×2×2 k-mesh) to 40 s (36 atoms, 6 k-points) on 4 vCPUs (AMD EPYC), summing to 15 min.", "PBEsol+U single point, 4 runs (9 atoms, spin-polarised): from 8 s (45 k-points, light settings) to 11 s (60 k-points) on 4 vCPUs (AMD EPYC), summing to 38 s.", "PBEsol+U search for the lowest filling of the orbitals, 2 runs (9 atoms, 3×3×3 k-mesh, spin-polarised, light settings): 5 to 6 s each on 4 vCPUs (AMD EPYC).", "PBEsol+U relaxation (9 atoms, 60 k-points, spin-polarised, 7 steps): 25 s on 4 vCPUs (AMD EPYC).", "PBEsol+U relaxation (9 atoms, 288 k-points, spin-polarised, 2 steps): 13 s on 16 vCPUs (AMD EPYC).", "PBEsol+U single point with band energies (9 atoms, 288 k-points, bands at 117 k-points, spin-polarised): 19 s on 16 vCPUs (AMD EPYC).", "PBEsol+U single point with band energies, 2 runs (9 atoms, 288 k-points, spin-polarised): 33 s (bands at 10 k-points) and 34 s (bands at 34 k-points) on 4 vCPUs (AMD EPYC).", "PBEsol+U DFPT permittivity and Born charges with their ground state (9 atoms, 5×5×5 k-mesh, further k-points of its own for the field's response, spin-polarised): 21 s on 16 vCPUs (AMD EPYC).", "phono3py and FourPhonon, phonon Boltzmann transport with three-phonon scattering and randomly sampled four-phonon processes, after a fit of force constants to given forces (9 atoms, 1,134 three-phonon q-points): 7.0 min on 16 vCPUs (AMD EPYC).", "Together these used 13 vCPU-hours."]}}